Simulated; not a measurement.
{"property": "binding of a point defect to a dislocation", "host": "SiC", "host_structure": "4H", "dislocation": "Frank partial of vacancy type", "burgers_vector": "1/4[0001], 2.52 Å long", "line": "⟨11-20⟩", "fault_plane": "(0001)", "core": "Si core", "form": "a bonding that a classical potential proposed, split or spread over 6 Å", "defect": "Nb in place of Si", "series": ["Substitutes for Si, and its vacancy, at the Frank partial of vacancy type (Si core) in 4H-SiC, by defect", "Nb in place of Si at the dislocations of 4H-SiC, by dislocation"], "definition": "The defect's energy in the perfect crystal less that at its best place found at the core, each over the same cell without it, so that a positive value means attraction. The defect is defined by the atoms added and removed, and may take any shape. The main value has the Fermi level at the middle of each method's own gap, and on each side the charge that HSE06 makes stable there, among those found. The cores' own bands keep their filling.", "cell": "A periodic cell of 720 atoms, 12.3 Å long along the line, has two straight dislocations of opposite sign, joined by a ribbon of Frank stacking fault. Each lies 16 Å from the nearest other, and the cell was strained to cancel its mean stress, except along the line. The two cores are chemically unlike. One dislocation takes the defect.", "method": "Plane-wave PAW DFT in our DFT code, at 0 K, with no vibrations or spin–orbit coupling. Every run has a cutoff of 330 eV (the middle of its fade, and below the program's default for many elements) and Gaussian smearing of 0.01 eV. r²SCAN relaxed the structures, at its own lattice. The values in HSE06 and a dielectric-dependent r²SCAN hybrid (15.1% exact exchange, which is 1/ε∞ in r²SCAN) are single points on those. Each supercell's energy follows our DFT code's search for lower electronic states, magnetic ones included. The reference is a perfect supercell of 768 atoms with the same length along the line. Forces are under 0.02 eV/Å, at the k-point (¼, ¼, ¼). Charged cells have Kumagai and Oba's correction, with r²SCAN's static permittivity (a mean of 10.0), and the two cells are aligned by the potential at the atoms farthest from the cores. A charge counts only where our own test finds its carriers bound to the defect, and not spread through the cell or along a core. A carrier that only a hybrid's own relaxation would trap is missed.", "search": "At the core the learned potential PET-MAD made 58 relaxations, from unlike sites and from random leaps. At each charge of the main search another learned potential relaxed 38 starts. DFT relaxed 17 structures: the lowest of those and some sites picked for their strain or bonding, and at other charges its own lowest and some with a bond opened. The perfect crystal was searched likewise, with 6 in DFT.", "known_errors": "This kind of calculation missed its small check against measurements. In Si, r²SCAN binds neutral O 44% and neutral B 90% more strongly than measured, and neutral Au 53% more weakly, though measurements average over sites. A weaker check of sites, mostly against images of nitride alloys, passed with 9 of 10: in eight cases in GaN, AlN and diamond (four from one experiment) r²SCAN puts the solute on the observed side of the core, as its size alone would, and in GaN it picks the dislocation that gathers more Al, but not the one that gathers more Mg. Binding energies in other hosts, and the charge levels, are unchecked. In 15 repeats, a cell with 1.8 times the atoms changed r²SCAN's binding by 0.025 eV (3%) on average, and by up to 0.08 eV (20%) for a charged dopant in GaAs. In 5, a longer line changed it by 0.016 eV (1%) on average. In 29 random cases, two searches from different seeds, one twice as wide and neither with exchanges of atoms, gave main values within 0.05 eV in 25. For a vacancy and an interstitial in SiC they differed by 0.6 and 0.7 eV (19 and 66%). In 6 cases the energy at some charge differed by over 0.1 eV, so the other charges and the levels are less sure. On 67 bindings in 14 semiconductors, r²SCAN in VASP differed by 0.024 eV (2%) on average, and at most by 0.18 eV (43%), for Cu in InP. That leaves out five in which VASP ended in another spin state, and those in which it gave no value. In 58 tests of r²SCAN, PBEsol and RPBE on small cells, these settings gave forces within 0.5% of those at 600 eV with the default cores.", "charge": {"at_the_core": 1, "in_the_perfect_crystal": 1}, "binding_energy_eV": {"r²SCAN": 1.32, "HSE06": 1.28, "dielectric-dependent r²SCAN hybrid": 1.33}, "agreement": "All find attraction. They span 0.05 eV, or 4% of their mean size.", "by_charge": {"+1": {"r²SCAN at the core": "4 C at 2.06–2.11 Å, 0.0 μB", "r²SCAN in the perfect crystal": "4 C at 2.02–2.04 Å, 0.0 μB", "binding_eV": {"r²SCAN": 1.32, "HSE06": 1.28}}, "0": {"r²SCAN at the core": "4 C at 2.11–2.17 Å, 1.0 μB", "r²SCAN in the perfect crystal": "4 C at 2.04–2.12 Å, 1.0 μB", "binding_eV": {"r²SCAN": 1.82, "HSE06": 1.77}}, "−1": {"r²SCAN at the core": "3 C + 1 Si at 2.06–2.56 Å, 0.0 μB", "r²SCAN in the perfect crystal": "4 C at 2.09–2.22 Å, 2.0 μB", "binding_eV": {"r²SCAN": 2.53, "HSE06": 2.38}}, "−2": {"r²SCAN at the core": "leaves electrons in a band", "r²SCAN in the perfect crystal": "not calculated"}}, "charge_levels": {"about": "Transitions between the charges that count, in eV above the perfect crystal's valence edge, so with no shallow, hydrogen-like ones. HSE06 has only the charges that r²SCAN makes stable in or near its gap, at the core or in the crystal. The core's are given only within the window in which the clean core stays neutral, as judged by the clean array's bands and by opening a bond to trap two carriers.", "r²SCAN": {"crystal's_gap": 2.61, "in_the_perfect_crystal": {"+1/0": 1.78, "0/−1": 2.43}, "window": [0.57, 1.74], "at_the_core": {"+1/0": 1.29}, "binding_eV_with_the_Fermi_level_at_the_window's_ends": [1.32, 1.8]}, "HSE06": {"crystal's_gap": 3.14, "in_the_perfect_crystal": {"+1/0": 2.09, "0/−1": 2.82}, "window": [0.59, 2.27], "at_the_core": {"+1/0": 1.59, "0/−1": 2.22}, "binding_eV_with_the_Fermi_level_at_the_window's_ends": [1.28, 1.82]}}, "by_place": {"about": "r²SCAN's binding at each unlike place that it relaxed, with the charge 0 there and in the perfect crystal. It leaves out 2 where the defect didn't hold that charge or the other dislocation changed, which may be lower. The crystal has hexagonal and cubic sites, and the reference is the lower, so a place of the other sort includes their difference.", "columns": ["x from the core's middle (Å)", "y", "the clean site's volume (% over the crystal's)", "nearest atoms", "binding (eV)"], "rows": [[1.8, 0.8, 13.7, "4 C at 2.11–2.17 Å", 1.82], [-1.3, 1.3, 11.2, "5 C + 2 Si at 2.12–2.61 Å", 1.49], [2.8, -1.9, 13.1, "4 C at 2.09–2.18 Å", 1.42], [-1.3, -0.6, 12.9, "3 C at 2.04–2.07 Å", 1.36], [0.4, -2.8, 15.4, "3 C + 1 Si at 2.00–2.48 Å", -0.24]]}, "structures_in_r²SCAN": {"about": "Of the main states. Atoms are given in Å from the guest, with z along the line, and at the core y normal to (0001). The crystal's nearest neighbours are 1.89 Å apart. A Löwdin charge depends on its basis, and suits only a comparison of the two places.", "clean_core": {"period_ang": 3.08, "in_6.16_ang_of_line": {"rings_of_3_4_5_or_7_atoms": {"5": 6, "7": 10}, "atoms_without_their_four_usual_neighbours": {"Si bonded to 3 C and 1 Si": 8}}, "shortest_and_longest_bonds_ang": {"Si–C": [1.82, 2.07], "Si–Si": [2.26, 2.51]}, "least_and_greatest_bond_angle_deg": [85, 136]}, "at_the_core": {"ang_from_the_core's_middle": 2.0, "side": "away from the extra half-plane (stretched)", "clean_site's_Voronoi_volume_percent_over_the_crystal's": 13.7, "clean_site's_neighbours": {"C": 4}, "electron's_potential_energy_at_the_clean_site_over_the_far_atoms'_eV": -0.33, "nearest_atoms": "4 C at 2.06–2.11 Å", "ang_off_its_site": 0.07, "host_atoms_that_moved_over_0.3_bonds": 0, "Lowdin_charge_e": 1.22, "moment_added_to_the_cell_muB": 0.0, "charge_correction_eV": 0.09, "atoms": ["Nb 0.00 0.00 0.00", "C 0.96 -0.88 -1.60", "C -2.07 -0.07 -0.22", "C 1.01 -0.90 1.61", "C 0.23 2.10 0.06", "Si 0.07 -0.01 3.07", "Si -2.70 0.76 1.37", "Si 0.04 0.00 -3.14", "Si 2.87 -0.18 -1.51", "Si -0.60 2.83 -1.50", "Si 2.09 2.51 0.07", "Si 2.88 -0.20 1.58", "Si -0.59 2.84 1.62", "Si -2.71 0.76 -1.83"]}, "in_the_perfect_crystal": {"nearest_atoms": "4 C at 2.02–2.04 Å", "ang_off_its_site": 0.07, "host_atoms_that_moved_over_0.3_bonds": 0, "Lowdin_charge_e": 1.23, "moment_added_to_the_cell_muB": 0.0, "charge_correction_eV": 0.09, "atoms": ["Nb 0.00 0.00 0.00", "C 0.97 -0.60 -1.67", "C 0.97 -0.60 1.67", "C -1.93 -0.60 0.00", "C 0.00 2.04 0.00", "C 0.00 -3.04 0.00", "Si 0.91 -2.49 1.57", "Si -1.82 -2.49 0.00", "Si 0.91 -2.49 -1.57", "Si -0.01 0.07 3.13", "Si -0.01 0.07 -3.13", "Si -2.71 0.07 1.57", "Si -2.71 0.07 -1.57", "Si 2.72 0.07 1.56", "Si 2.72 0.07 -1.56", "Si -0.90 2.61 1.56", "Si -0.90 2.61 -1.56", "Si 1.81 2.61 0.00"]}}, "run_times": ["r²SCAN relaxation of the host alone in the dipole's cell, with a search for lower electronic states, in our DFT code (720 atoms): 504 s on 16 vCPUs (AMD EPYC).", "a search of a defect's sites and shapes, with the learned potential PET-MAD, 2 runs (720 to 768 atoms): 285 to 327 s each on 16 vCPUs (AMD EPYC).", "r²SCAN relaxation of the defect in the dipole's cell, with a search for lower electronic states, in our DFT code, 17 runs (720 atoms): 39 to 156 s each on one H100.", "relaxations with a learned potential, and not DFT, 7 runs (720 to 768 atoms): 7 to 13 s each on one shared H100.", "HSE06 single point of the defect in the dipole's cell, with a search for lower electronic states, in our DFT code, 3 runs (720 atoms): 48 to 91 s each on one H100.", "HSE06 single point of the host alone in the dipole's cell, with a search for lower electronic states, in our DFT code (720 atoms): 39 s on one H200.", "r²SCAN relaxation of carriers that the clean core traps, in the dipole's cell, with a search for lower electronic states, in our DFT code, 2 runs (720 atoms): 547 to 781 s each on 16 vCPUs (AMD EPYC).", "HSE06 single point of carriers that the clean core traps, in the dipole's cell, with a search for lower electronic states, in our DFT code (720 atoms): 39 s on one H200.", "dielectric-dependent r²SCAN hybrid single point of the defect in the dipole's cell, with a search for lower electronic states, in our DFT code (720 atoms): 63 s on one H100.", "dielectric-dependent r²SCAN hybrid single point of the host alone in the dipole's cell, with a search for lower electronic states, in our DFT code (720 atoms): 57 s on one H200.", "r²SCAN relaxation of the host alone in the perfect supercell, with a search for lower electronic states, in our DFT code (768 atoms): 617 s on 16 vCPUs (AMD EPYC).", "r²SCAN relaxation of the defect in the perfect supercell, with a search for lower electronic states, in our DFT code, 6 runs (768 atoms): 32 to 199 s each on one H100.", "HSE06 single point of the defect in the perfect supercell, with a search for lower electronic states, in our DFT code, 3 runs (768 atoms): 50 to 88 s each on one H100.", "HSE06 single point of the host alone in the perfect supercell, with a search for lower electronic states, in our DFT code (768 atoms): 44 s on one H200.", "dielectric-dependent r²SCAN hybrid single point of the defect in the perfect supercell, with a search for lower electronic states, in our DFT code (768 atoms): 70 s on one H100.", "dielectric-dependent r²SCAN hybrid single point of the host alone in the perfect supercell, with a search for lower electronic states, in our DFT code (768 atoms): 69 s on one H200."]}